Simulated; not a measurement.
{"formula": "TaPtGa", "space_group": "F-43m", "property": "point defect", "of": {"defect": "Ga vacancy"}, "method": {"name": "HSE06 supercell at one k-point, with the atoms held where r²SCAN left them after a search in PBEsol, and corrected for its size", "program": "VASP 6.6.1, with our DFT code for the band gap and the permittivities, our DFT code for the step to the valence-band top, and pydefect 0.10.1 for the correction", "known_error": "This sort of defect wasn't checked systematically, but donors' levels deeper than 0.1 eV were 0.3 eV from measured ones on average, and anion vacancies' 0.5 eV. Any check of this hybrid's levels against measurement, here or in the notes, used r²SCAN's step from the supercell's highest filled level to the valence-band top. None was repeated with the hybrid's own step, which is used here. That step is calculated in our DFT code, and is taken to be the same in VASP."}, "notes": ["Each charge's spin was chosen at a k-point that splits degenerate levels, and in PBEsol unless another came close there, so a higher one may be the true one.", "The remaining notes are on the crystal's structure and ground state.", "In an intermetallic compound, boride, carbide or silicide of a transition metal, the gap in r²SCAN can be too wide as well as too narrow.", "With spin–orbit coupling a gap in r²SCAN is usually too narrow, so it needn't be nearer the real one than the gap without."], "caution": "Some of these results are doubtful; see the notes after them.", "values": {"host_band_gap_eV": 1.63, "stable_charges": [1, 0, -1, -2, -3], "further_charges_may_be_stable": true, "transition_levels": [{"charges": "+1/0", "above_valence_band_eV": 0.66, "below_conduction_band_eV": 0.97}, {"charges": "0/-1", "above_valence_band_eV": 0.78, "below_conduction_band_eV": 0.85}, {"charges": "-1/-2", "above_valence_band_eV": 0.98, "below_conduction_band_eV": 0.65}, {"charges": "-2/-3", "above_valence_band_eV": 1.04, "below_conduction_band_eV": 0.59}]}, "structure": {"cell": {"a": 6.018}, "sites": [["Ta", "4a", 0, 0, 0], ["Pt", "4c", 0.25, 0.25, 0.25], ["Ga", "4b", 0.5, 0.5, 0.5]], "relaxed_in": "r²SCAN", "starting_structure": "a calculated one from the Open Quantum Materials Database"}, "ground_state": {"method": "r²SCAN", "program": "our DFT code", "energy_above_hull_meV_per_atom": 0, "magnetic_order": "none"}, "notes_on_the_results": {"notes": ["Charges from +3 to −3 were calculated, in a supercell of 48 atoms whose images lie 10.4 Å apart. There, at one mean-value k-point, away from Γ, VASP relaxed 18 defect structures with PBEsol, and then, with r²SCAN, the best at each charge that the defect held. A relaxation stops, often at its first step in the second functional, once it is predicted to gain under 4 meV more in the first or 8 meV in the second, and that gain is counted. One that runs out of steps may have up to 50 meV left. The size correction (after Kumagai and Oba) uses a static permittivity of 24.", "VASP then ran HSE06 on seven of the defect's structures and on the perfect cell, with the atoms held. Those are the states that were stable in r²SCAN or might become so, and the hybrid hasn't tested any other charge. The valence-band top is the perfect cell's highest level, moved by HSE06's own step from its k-point to the true top, and the gap of 1.6 eV is HSE06's by our DFT code. These values leave out spin–orbit coupling, which narrows the ground state's gap by 0.16 eV. The step from the perfect cell's highest filled level to the valence-band top is 0.08 eV, by two HSE06 runs in our DFT code on r²SCAN's structures: the perfect supercell at its one k-point, and the crystal's own cell on a k-mesh. Having only one k-point shifts that level, usually downwards through the exact exchange, and counting the step from it cancels that error.", "A carrier is widely spread in the hybrid. In so small a cell its exchange with itself and the size correction then make its level too deep, so that isn't settled.", "A charge of +2 or +3 isn't counted, since its last carriers are probably the band's own, which only so small a cell holds near the defect.", "As the Fermi level rises through the gap, the defect's charge seems to go from +3 to +2, then +1, then 0, then −1, then −2, then −3. (+3/+2) isn't settled, and came out 0.24 eV above the valence-band top and 1.39 eV below the conduction-band bottom. (+2/+1) isn't settled, and came out 0.43 eV above the valence-band top and 1.20 eV below the conduction-band bottom. (+1/0) lies 0.66 eV above the valence-band top and 0.97 eV below the conduction-band bottom. (0/−1) lies 0.78 eV above the valence-band top and 0.85 eV below the conduction-band bottom. (−1/−2) lies 0.98 eV above the valence-band top and 0.65 eV below the conduction-band bottom. (−2/−3) lies 1.04 eV above the valence-band top and 0.59 eV below the conduction-band bottom.", "Counting from the valence-band top, the study from r²SCAN's energies, in the same gap, has (+1/0) at 0.72 eV; (0/−1) at 0.84 eV; (−1/−2) at 1.03 eV; (−2/−3) at 1.11 eV. Not all of that study's levels are settled.", "At a charge of +1, its 4 nearest Pt (at first 2.61 Å away) move about 0.05 Å inwards, and its 6 nearest Ta (at first 3.01 Å away) move by under 0.05 Å on average. At a charge of 0, with one unpaired electron, its 4 nearest Pt (at first 2.61 Å away) move by under 0.05 Å on average, and its 6 nearest Ta (at first 3.01 Å away) move by under 0.05 Å on average. At a charge of +2, with one unpaired electron and 36% of the atoms' spin on two Ta, its 4 nearest Pt (at first 2.61 Å away) move about 0.05 Å inwards, and its 6 nearest Ta (at first 3.01 Å away) move about 0.05 Å outwards. At a charge of −1, with two unpaired electrons, its 4 nearest Pt (at first 2.61 Å away) move by under 0.05 Å on average, and its 6 nearest Ta (at first 3.01 Å away) move about 0.05 Å inwards. At a charge of +3, its 4 nearest Pt (at first 2.61 Å away) move about 0.05 Å inwards, and its 6 nearest Ta (at first 3.01 Å away) move about 0.05 Å outwards.", "At a charge of +3 and +2 a carrier has a wide orbital, which in so small a cell gains up to 0.15 eV too much by exchange with itself, so it may be bound that much less.", "This method has missed carriers that trap themselves on low-spin Co in its oxides, so it may miss one on Pt here, and a level near a band edge may in truth be deeper. That near the valence-band top, and at so high a charge, (+3/+2) may not lie in the gap at all, given the error of the correction for the cell's size.", "The charges 0, −1 and −2 are stable by 0.10 eV at most, which is within this method's error, so they may not all be stable."]}, "run_times": {"this_property": ["Our DFT code, r²SCAN single point (3 atoms, 6×6×6 k-mesh): 5 s on 4 vCPUs (Intel Xeon).", "Our DFT code, HSE06 single point with band energies (3 atoms, 7×7×7 k-mesh, bands at 3 k-points): 15 s on 16 vCPUs (AMD EPYC).", "Our DFT code, r²SCAN single point with band energies (3 atoms, 7×7×7 k-mesh, bands at 4 k-points): 6 s on 4 vCPUs (Intel Xeon).", "Our DFT code, r²SCAN DFPT Γ-point phonons, permittivity and Born charges with their ground state (3 atoms, 432 k-points, 1,024-point k-mesh for the density and further k-points of its own for the field's response): 24 s on 4 vCPUs (AMD EPYC).", "pydefect, finite-size charge corrections, 28 runs: 1 to 3 s each on 4 vCPUs, summing to 61 s.", "Our DFT code, HSE06 single point of the perfect supercell for the step to the valence-band top (48 atoms, 1 k-point): 58 s on 16 vCPUs (Intel Xeon).", "Our DFT code, HSE06 single point with band edges for the step to the valence-band top (3 atoms, 392 k-points): 21 s on 16 vCPUs (Intel Xeon).", "Its runs, timed or not, include those on the perfect crystal, and the semilocal search for the defect's structures."]}}